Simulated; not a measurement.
{"property": "hyperfine couplings of a paramagnetic defect, as ESR and ENDOR would see them", "host": "rock-salt MgO", "formula": "MgO", "defect": "Re on a site of Mg", "symbol": "Re_Mg", "charge": 0, "spin_S": "1/2", "method": "Every coupling is calculated by DFT, and not measured, in the plane-wave PAW program VASP 6.6.1 (a patched build), with the tensors as in Szász, Hornos, Marsman and Gali (Phys. Rev. B 88, 075202). Each is under its method's name: the screened hybrid HSE06; DD-PBE0, an unscreened hybrid with a share of 1/ε∞ = 0.333 of exact exchange (with ε∞ from r²SCAN in our DFT code); the meta-GGA r²SCAN; or the GGA PBEsol. With less exact exchange a trapped carrier tends to spread further. The cell has 160 sites, on r²SCAN's lattice from our DFT code, with the Γ point alone, a cutoff of 405 eV and the PAW files Mg_pv, O and Re_pv. The starting structure and the spin came from an earlier search over sites, shapes and spins, in r²SCAN and HSE06 in our DFT code. HSE06 relaxed it at that spin, aiming at forces under 0.05 eV/Å. Each method was then made self-consistent at that one structure and spin, from HSE06's orbitals. The contact term includes VASP's perturbative term for the core's polarisation at O and Re, which VASP finds with a GGA's potential in every method. No quadrupole coupling is given for Re, as the field gradient there depends too much on the PAW file or on spin–orbit coupling. The calculation is scalar-relativistic, with no spin–orbit coupling, and so has no g shift and no orbital term. It has no vibrations either. Nuclear spins, moments and abundances are from EasySpin's table, after Stone (IAEA INDC(NDS)-0658 and 0650).", "lab_check": "For transition-metal guests' own nuclei, the method missed its check against 28 measured couplings: HSE06's median error in a coupling's size was 39%, with 8 within 30%. DD-PBE0's was 39%, r²SCAN's 51% and PBEsol's 48%. Even the 16 d³ and d⁵ ions of V to Fe, which have little orbital moment, were all too small in size in HSE06, by 30 to 57%. The 5 d⁷ and d⁸ ions of Co, Ni and Cu, whose orbital term is left out, were all too large, by 15 to 216%. For nuclei other than transition-metal guests' own, the method passed its check against 73 measured couplings of 45 centres: HSE06's median error in a coupling's size was 7%, with 65 within 30%. DD-PBE0's was 7%, r²SCAN's 10% and PBEsol's 19%. HSE06's median error in 16 measured quadrupole couplings' sizes was 8%, and 58 of 71 centres had the point group of their source's model. Signs weren't checked, and many of the measured values were read from abstracts or from others' tables. Another 8 measured centres have no finished calculation.", "known_error": "In tests in HSE06 on a few centres, the largest coupling of the atom with the most spin changed by up to 7% in a cell twice as large (5 centres, in SiC, AlN, Si₃N₄ and HfO₂), by up to 3% with a higher cutoff and finer grids (9 centres), and by under 1% when relaxed further (10). In the first two of those tests, weaker couplings changed by up to 11% and 6%. All of those were at the Γ point. For five more centres in smaller cells of InGaZnO₄, In₂O₃ and ZnO, three of them at a mean-value point, the higher cutoff and finer grids changed none by over 4%. In narrower gaps the spin reaches further, and the errors are larger: for Se⁺ in Si, in PBEsol, 512 sites on a mesh changed the nearest Si's coupling by about 20%, and a weaker one by over a factor of two. Each PAW file was tested on a few small radicals or free ions, against all-electron X2C in PySCF in the same functional, with the coupling's operator by our own code. Each isotope below has VASP's error in a for the worst test with s-like spin, and for the worst with pure p or d spin, whose a comes from polarisation alone, where there was such a test. Those errors are percentages of the all-electron HSE06 value, and a positive one lies on the side away from zero. With p or d spin, much of r²SCAN's and PBEsol's difference from HSE06 in a is this error in the core's treatment, so b and the atoms' spins compare the functionals more fairly. The field gradients weren't tested in that way. Quadrupole couplings of B, Zn, Ga, Ge and In may be somewhat off. Searching 47 defects again, with three times the random moves, found a state that was over 0.1 eV lower at 5 of their 154 stable charges (3%), all in oxides.", "definitions": "Couplings are for H = S·A·I, with the state's whole spin S, and include the sign of the isotope's magnetic moment. The isotropic part a is the contact term. The axial part b is half of the dipolar principal value of largest size, so an axial tensor has a + 2b along its axis and a − b across it. At g = 2, 28.0 MHz splits a line by 1 mT. Vzz is the electric field gradient's principal value of largest size, and η is |Vxx − Vyy|/|Vzz|. In the methods other than HSE06, b and Vzz are from the principal values whose axes lie nearest to HSE06's. An atom's spin is the net spin, in electrons, of all the space that is nearer to it than to any other atom, so a vacancy's is shared among its neighbours. The parts by angular momentum are those within its PAW sphere, which misses much of a diffuse orbital and can take in some of a neighbour's. Places are in Å from the defect's middle. They and the axes are in the Cartesian frame of the primitive cell below. A small v is a vacancy.", "notes": ["Spin lies in the d shell of Re. Except in high-spin d⁵ and octahedral d³, the missing orbital term can change its couplings by up to a factor of three, or even their sign.", "No a is given for Re. ", "Re's b may be too large, through its PAW file."], "structure_in_HSE06": {"in_words": "One Re lies on a 6-fold site of Mg, with 6 O at 2.16 to 2.22 Å.", "atoms_as_element_x_y_z_spin": ["Re 0.00 0.00 0.00 0.78", "O 0.00 2.16 0.00 0.05", "O 0.00 0.00 -2.16 0.05", "O 0.00 -2.16 0.00 0.05", "O 0.00 0.00 2.16 0.05", "O -2.22 0.00 0.00 0.00", "O 2.22 0.00 0.00 0.00"]}, "spin_on_all_atoms_by_element": {"HSE06": {"Mg": 0.02, "O": 0.2, "Re": 0.78}, "DD-PBE0": {"Mg": 0.02, "O": 0.19, "Re": 0.79}, "r²SCAN": {"Mg": 0.02, "O": 0.21, "Re": 0.77}, "PBEsol": {"Mg": 0.03, "O": 0.23, "Re": 0.74}}, "isotopes": {"¹⁸⁷Re": {"I": "5/2", "γ/2π_MHz/T": 9.817, "Q_barn": 2.07, "natural_abundance_percent": 62.6, "tests_on_radicals": {"with pure d spin": {"all_electron_a_in_HSE06_MHz": -1908, "VASP's_error_percent": {"HSE06": -3, "r²SCAN": 2, "PBEsol": 18}}}}, "¹⁷O": {"I": "5/2", "γ/2π_MHz/T": -5.774, "Q_barn": -0.0256, "natural_abundance_percent": 0.038, "tests_on_radicals": {"with s-like spin": {"all_electron_a_in_HSE06_MHz": -275, "VASP's_error_percent": {"HSE06": 3, "r²SCAN": 15, "PBEsol": 6}}, "with pure p spin": {"all_electron_a_in_HSE06_MHz": -58.8, "VASP's_error_percent": {"HSE06": 5, "r²SCAN": 69, "PBEsol": 19}}, "VASP's_error_in_b_in_HSE06_percent": 2}}}, "about_the_shells": "No symmetry was imposed on the runs. The approximate point group has those of the crystal's operations that keep the nearby atoms within 0.07 Å (0.2 Å in a flexible network, if its bonds match), and the main spins and their couplings within 15%, in HSE06 or on a mesh if one was run. Spins and tensors are averaged over it, since the supercell and its k-point often have less symmetry than the defect. Where they split like nuclei by more than that, the group found is too low. A shell is the nuclei of one element that lie about as far from the defect's middle and whose principal values match within about 5% of the largest, by symmetry or by chance. Its values are their mean, and its place, neighbours and axis are those of one of them. Only the defect's own atoms, those with the most spin and the most strongly coupled are given, and none that lies nearly as close to the defect's image in the next cell. The values are for one frozen structure, whose spin can be gathered on fewer atoms than ESR finds. A real centre that hops or tunnels between like distortions shows their average, and one on another of the host's sites may differ.", "approximate_point_group": "D4h", "shells": [{"nucleus": "¹⁸⁷Re", "count": 1, "role": "the defect's own and the one with the most spin in HSE06", "place_Å": "0.00 0.00 0.00", "neighbours": "6 O at 2.16 to 2.22 Å", "spin_on_each_atom": {"HSE06": 0.784, "DD-PBE0": 0.793, "r²SCAN": 0.77, "PBEsol": 0.74}, "spin_in_its_sphere_in_HSE06": {"s": 0.008, "p": 0.006, "d": 0.775}, "axial_b_MHz": {"HSE06": -225, "DD-PBE0": -227, "r²SCAN": -207, "PBEsol": -220}, "axis_of_b_in_HSE06": "1.00 0.00 0.00"}, {"nucleus": "¹⁷O", "count": 4, "place_Å": "0.00 0.00 -2.16", "from_the_nearest_atom_with_the_most_spin_Å": 2.16, "neighbours": "5 Mg at 2.06 to 2.12 Å and 1 Re at 2.16 Å", "spin_on_each_atom": {"HSE06": 0.048, "DD-PBE0": 0.047, "r²SCAN": 0.051, "PBEsol": 0.055}, "spin_in_its_sphere_in_HSE06": {"p": 0.021}, "isotropic_a_MHz": {"HSE06": -1.29, "DD-PBE0": -1.56, "r²SCAN": -6.72, "PBEsol": 0.0}, "core's_part_of_a_in_HSE06_MHz": 3.88, "axial_b_MHz": {"HSE06": -6.95, "DD-PBE0": -6.84, "r²SCAN": -6.97, "PBEsol": -7.45}, "principal_values_in_HSE06_MHz": [-15.2, 6.82, 4.51], "axis_of_b_in_HSE06": "0.00 1.00 0.00", "quadrupole_coupling_eQVzz/h_MHz": {"HSE06": -2.73, "DD-PBE0": -2.69, "r²SCAN": -2.72, "PBEsol": -2.8}, "η_in_HSE06": 0.59}, {"nucleus": "¹⁷O", "count": 8, "place_Å": "0.00 2.10 -4.21", "from_the_nearest_atom_with_the_most_spin_Å": 4.7, "neighbours": "6 Mg at 2.09 to 2.10 Å", "spin_on_each_atom": {"HSE06": 0.001, "DD-PBE0": 0.001, "r²SCAN": 0.001, "PBEsol": 0.001}, "spin_in_its_sphere_in_HSE06": {"p": 0.001}, "isotropic_a_MHz": {"HSE06": -0.71, "DD-PBE0": -0.66, "r²SCAN": -0.89, "PBEsol": -0.97}, "core's_part_of_a_in_HSE06_MHz": 0.09, "axial_b_MHz": {"HSE06": -0.22, "DD-PBE0": -0.21, "r²SCAN": -0.25, "PBEsol": -0.27}, "principal_values_in_HSE06_MHz": [-1.15, -0.49, -0.48], "axis_of_b_in_HSE06": "0.00 -0.57 0.82", "quadrupole_coupling_eQVzz/h_MHz": {"HSE06": -0.05, "DD-PBE0": -0.05, "r²SCAN": -0.05, "PBEsol": -0.04}}, {"nucleus": "¹⁷O", "count": 2, "place_Å": "2.22 0.00 0.00", "from_the_nearest_atom_with_the_most_spin_Å": 2.22, "neighbours": "5 Mg at 2.02 to 2.09 Å and 1 Re at 2.22 Å", "spin_on_each_atom": {"HSE06": -0.002, "DD-PBE0": -0.002, "r²SCAN": -0.002, "PBEsol": -0.001}, "spin_in_its_sphere_in_HSE06": {"p": -0.003}, "isotropic_a_MHz": {"HSE06": 0.34, "DD-PBE0": 0.52, "r²SCAN": 0.27, "PBEsol": 0.07}, "core's_part_of_a_in_HSE06_MHz": -0.57, "axial_b_MHz": {"HSE06": -0.23, "DD-PBE0": -0.25, "r²SCAN": -0.18, "PBEsol": -0.18}, "principal_values_in_HSE06_MHz": [0.57, 0.57, -0.11], "axis_of_b_in_HSE06": "1.00 0.00 0.00", "quadrupole_coupling_eQVzz/h_MHz": {"HSE06": -2.99, "DD-PBE0": -2.93, "r²SCAN": -2.96, "PBEsol": -3.13}, "η_in_HSE06": 0.0}, {"nucleus": "¹⁷O", "count": 8, "place_Å": "2.10 -2.10 2.10", "from_the_nearest_atom_with_the_most_spin_Å": 3.63, "neighbours": "6 Mg at 2.10 to 2.11 Å", "spin_on_each_atom": {"HSE06": 0.0, "DD-PBE0": 0.0, "r²SCAN": 0.0, "PBEsol": 0.0}, "isotropic_a_MHz": {"HSE06": 0.31, "DD-PBE0": 0.33, "r²SCAN": 0.25, "PBEsol": 0.19}, "core's_part_of_a_in_HSE06_MHz": -0.01, "axial_b_MHz": {"HSE06": -0.18, "DD-PBE0": -0.18, "r²SCAN": -0.17, "PBEsol": -0.17}, "principal_values_in_HSE06_MHz": [0.54, 0.43, -0.05], "axis_of_b_in_HSE06": "-0.44 0.63 -0.63", "quadrupole_coupling_eQVzz/h_MHz": {"HSE06": 0.07, "DD-PBE0": 0.07, "r²SCAN": 0.07, "PBEsol": 0.07}}], "agreement_between_methods": {"about": "Each is against HSE06. The overlap is 1 − Σ|s − s′|/Σ(|s| + |s′|) over all atoms, and is 1 where their spins are the same. The counts and the mean are over the shells above that have a principal value of 5 MHz or more in HSE06, and the mean is of the changes' sizes, in the principal value whose axis lies nearest to that of HSE06's largest.", "DD-PBE0": {"overlap_of_the_atoms'_spins": 0.99, "shells_with_the_same_sign_of_a": "1 of 1", "mean_change_in_the_largest_principal_value_percent": 0}, "r²SCAN": {"overlap_of_the_atoms'_spins": 0.98, "shells_with_the_same_sign_of_a": "1 of 1", "mean_change_in_the_largest_principal_value_percent": 36}, "PBEsol": {"overlap_of_the_atoms'_spins": 0.96, "shells_with_the_same_sign_of_a": "1 of 1", "mean_change_in_the_largest_principal_value_percent": 2}}, "host_crystal": {"space_group": "Fm-3m", "primitive_cell_Å": ["2.1019 -2.1019 0.0000", "-2.1019 0.0000 -2.1019", "2.1019 2.1019 0.0000"], "supercell_matrix": [[1, 4, 5], [-1, -2, 3], [3, -2, -1]], "nearest_image_Å": 12.6}, "run_times": ["a rough start in PBEsol or PBEsol+U, an HSE06 relaxation, and the couplings in HSE06 and then in the three other methods, in VASP (160 atoms): 33,274 s on 16 vCPUs (Intel Xeon)."]}